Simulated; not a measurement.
{"formula": "CaZrSiO5", "space_group": "C2/c", "property": "band gap under pressure", "method": {"name": "r²SCAN, from cells of slightly less and more volume with the shape and atoms relaxed, at 0 K", "program": "dft", "known_error": "In our tests of r²SCAN on nine mostly stiff crystals without moments, the gap's dE/d ln V was on average 1.0 eV from the measured one and its dE/dP 7 meV per GPa, though a soft crystal's error per GPa can be many times that."}, "notes": ["The remaining notes are on the crystal's structure and ground state.", "The gap in r²SCAN is typically 20 to 30% too narrow, by our tests."], "caution": "Some of these results are doubtful; see the notes after them.", "structure": {"cell": {"a": 6.745, "b": 8.947, "c": 7.383, "beta": 113.17}, "sites": [["Ca", "4e", 0, 0.3353, 0.25], ["Zr", "4a", 0, 0, 0], ["Si", "4e", 0, 0.6792, 0.25], ["O", "4e", 0, 0.0881, 0.25], ["O", "8f", 0.1081, 0.2147, 0.6318], ["O", "8f", 0.1734, 0.4343, 0.9072]], "relaxed_in": "r²SCAN", "starting_structure": "a calculated one from the Alexandria database"}, "values": {"gap_slope_with_pressure_meV_per_GPa": 7.0, "gap_slope_with_log_volume_eV": -0.75, "least_direct_gap_slope_with_log_volume_eV": -1.12, "hydrostatic_bulk_modulus_GPa": 107}, "ground_state": {"method": "r²SCAN", "program": "dft", "energy_above_hull_meV_per_atom": 21, "band_gap_eV": 5.09, "magnetic_order": "none"}, "notes_on_the_results": {"notes": ["With 2% less and more volume (steps of 0.02 in ln V), and the shape and atoms relaxed, the pressure changes by +2.25 and −2.04 GPa, which is a bulk modulus of 107 GPa. Each 1% of volume changes a by 0.55%, b by 0.13% and c by 0.44%, and the angles too.", "The r²SCAN gap changes by +13 meV when squeezed and by −17 meV when stretched, so dE/d ln V is −0.75 eV and dE/dP is 7.0 meV per GPa.", "The least direct gap changes by +23 meV when squeezed and by −22 meV when stretched, so its dE/d ln V is −1.12 eV and its dE/dP is 10.4 meV per GPa.", "A small strain leads to a lower energy, so the structure may be unstable, and these results are for it with its symmetry kept.", "A slope of under 1 eV in the volume is within the method's error, so even its sign is unsure."]}, "run_times": {"this_property": ["r²SCAN relaxation in a fixed cell, 9 runs (16 atoms, 245 k-points): from 11 s (2 steps) to 19 s (4 steps) on 16 vCPUs (AMD EPYC), summing to 2.4 min.", "r²SCAN single point with band energies (16 atoms, 48 k-points, bands at 55 k-points): 17 s on 4 vCPUs (AMD EPYC).", "r²SCAN single point with band energies, 2 runs (16 atoms, 45 k-points, bands at 59 k-points): 9 s each on 16 vCPUs (AMD EPYC).", "Together these used 44 vCPU-minutes."]}}